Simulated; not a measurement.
{"material": "amorphous SiO₂/largely crystalline HfO₂ with an oxide layer of 50% Dy and 50% Ra", "family": "dipole layers between amorphous silica and largely crystalline hafnia", "design": {"dopant": "Dy", "codopant": "Ra", "share": 50}, "added_cations_1e14_per_cm2": {"Dy": 3.63, "Ra": 3.63}, "method": "Learned potentials made this structure. NEP89 quenched the two films, and PET-MAD relaxed them, and then, with every mass set to 25 u, melted the middle of the stack at 5000 K, held it at 3200 K for 4.5 ps, cooled it to 1400 K in 9 ps and then to 100 K, and relaxed it. r²SCAN in our DFT code at 500 eV (PAW, Γ point, dipole correction) then relaxed it for up to 12 steps, towards 0.12 eV/Å. Atoms tagged 0 stayed where the potentials put them, and those tagged 2 moved as one body. The undoped stacks' and crystalline oxides' values were calculated beforehand in our DFT code, with the same PAW files. A threshold shift is the vacuum step of a blank, which is the same stack with a layer of HfO₂, less this stack's. The learned potential is poor for open 4f shells, so it melted Y in place of Dy, and only the DFT relaxation tells the two apart. There Dy is trivalent, with its 4f electrons held in the core, so their levels are left out of the gap.", "check_against_measurements": "This method missed its check: for six elements, differences between mean shifts were 0.32 V off, where 0.25 was allowed and predicting no change gives 0.44. That supports a large change's direction, and not its size. The other quantities are unchecked. Measured with Dy alone, in other stacks: about −0.25 V from a 1 nm cap, of which an unknown share reached the interface (Van Elshocht et al., Journal of Vacuum Science and Technology B 27, 209, 2009). No measured shift was compared for Ra.", "limits": "There is no silicon channel, gate metal or fixed charge, and the layer was put at the interface by hand. The potentials have no explicit long-range electrostatics. PET-MAD's energies favour large dipoles more than r²SCAN's do, so it probably exaggerates differences between layers. The slab's free faces can set its gap. The melt's height is fixed by an assumed volume for each oxide, which the added thickness mostly repeats.", "note": "This is one small glass. Its step scatters from glass to glass by 0.6 to 1.2 V, depending on the layer, so only the mean of many is a prediction. A state's shares are as our DFT code divides it among the atoms, and another division would give other shares.", "caution": "Some of these results are doubtful; see the notes after them.", "zero_of_the_shifts": "The blank only adds HfO₂ to HfO₂, which should shift nothing, yet its vacuum step lies 0.26 ± 0.05 V from that of the stack with no layer, for an unknown cause. So the zero of these shifts is unsure by about that much, and those from the blank were mostly more negative than the measured ones.", "threshold_shift_of_all_cells_V": {"mean": -0.805, "standard_error": 0.084, "cells": 126, "mean_from_the_stack_with_no_layer": -0.534}, "r2SCAN": {"vacuum_step_hafnia_less_silica_eV": 1.247, "slab_gap_eV": 2.21, "highest_filled_state_shares": {"O": 0.95, "Si": 0.0, "Hf": 0.04, "Ra": 0.01, "Dy": 0.0}, "lowest_empty_state_shares": {"O": 0.63, "Si": 0.36, "Hf": 0.0, "Ra": 0.01, "Dy": 0.0}, "threshold_shift_V": -2.021, "largest_force_left_eV_per_angstrom": 0.103, "dopants": {"Dy": {"effective_coordination_number": 5.12, "oxygen_bond_angstrom": 2.254, "share_of_its_oxygens_on_Si": 0.5, "share_of_its_oxygens_on_Hf": 0.5}, "Ra": {"effective_coordination_number": 5.93, "oxygen_bond_angstrom": 2.764, "share_of_its_oxygens_on_Si": 0.46, "share_of_its_oxygens_on_Hf": 0.62}}, "Si_O_Si_bridges": 41, "oxygens_on_one_Si": 13, "O_O_bonds": 0}, "structure_from_the_learned_potentials": {"cell_angstrom": [10.5, 10.5, 30.0], "elements": "O O O O O O Si O O O O Si O Si O O O O O O Si Si O O O Si O O Si Si O O Si O O O Si Si O O O Si O Si O Si O O O O O Si Si Si O O Si Si O Si O Si O Si O O O Si O O O Si O O O Hf O O O Hf Hf Hf O O O Hf Hf O O O O O O O O O O O Hf O O Hf O Hf O Hf O O Hf Hf O O Hf O O Hf Hf Hf O O O O O Hf Hf Hf O O O O O O Hf O O O Hf Hf O O Hf Hf O O Ra O Dy O Ra O O O Ra Ra O O O Dy Dy Dy O O", "tags": "100011010110110101000100011010111101001101001011100110001101101100100010121122221211212212122221111112212112212121122112222121111212211211122212111111111111111111", "positions_angstrom": [[4.359, 8.676, 13.253], [0.661, 9.747, 8.34], [6.392, 0.08, 6.075], [7.056, 6.276, 7.965], [8.75, 9.582, 13.177], [6.646, 5.083, 10.158], [3.548, 4.322, 8.587], [9.627, 7.302, 15.871], [1.014, 5.761, 5.717], [1.172, 9.503, 10.842], [5.395, 6.752, 11.681], [2.032, 4.522, 6.016], [3.116, 5.508, 12.781], [6.78, 9.168, 10.073], [0.21, 8.219, 6.222], [8.688, 2.094, 9.616], [8.786, 9.761, 7.065], [3.478, 5.128, 9.991], [6.623, 9.384, 8.489], [3.448, 2.837, 9.234], [7.683, 5.137, 8.896], [4.487, 8.117, 11.751], [4.848, 4.446, 7.617], [6.923, 8.059, 6.14], [3.56, 4.6, 5.364], [0.004, 5.82, 9.62], [6.51, 3.474, 13.823], [0.083, 6.417, 8.128], [1.485, 10.41, 9.569], [8.781, 2.547, 8.089], [7.424, 7.731, 10.401], [2.237, 3.345, 11.543], [1.475, 8.007, 11.514], [3.045, 7.859, 11.098], [0.452, 0.403, 5.962], [9.292, 1.432, 12.061], [10.4, 6.648, 6.518], [6.131, 1.59, 6.642], [0.614, 4.239, 9.702], [7.822, 6.19, 12.515], [1.228, 3.154, 5.567], [1.43, 2.992, 10.238], [7.602, 1.926, 7.202], [0.953, 1.858, 6.528], [0.68, 6.805, 10.698], [5.069, 4.354, 6.011], [8.94, 5.636, 9.879], [5.378, 9.247, 10.922], [6.803, 2.16, 11.437], [2.431, 1.623, 7.137], [10.278, 2.245, 7.582], [9.194, 0.638, 13.526], [8.119, 1.394, 10.954], [3.51, 1.493, 8.33], [5.62, 2.829, 5.69], [5.017, 1.381, 7.796], [6.938, 6.372, 11.203], [5.818, 2.659, 12.643], [8.871, 6.285, 6.032], [3.476, 4.578, 11.588], [1.028, 1.493, 9.942], [7.275, 6.494, 6.373], [5.104, 1.386, 13.361], [8.56, 7.155, 17.075], [2.263, 4.556, 7.628], [8.531, 4.134, 7.957], [7.709, 10.358, 10.645], [10.399, 9.663, 6.894], [6.222, 5.468, 5.618], [3.064, 0.186, 9.139], [7.872, 8.632, 17.305], [7.186, 9.444, 6.954], [2.908, 0.195, 15.324], [4.073, 10.171, 24.624], [2.384, 0.236, 19.371], [9.429, 10.378, 20.418], [9.309, 2.525, 22.622], [7.569, 7.731, 24.578], [7.575, 10.174, 24.626], [5.82, 3.772, 24.206], [7.244, 4.707, 18.048], [7.572, 1.114, 23.101], [5.365, 4.291, 18.325], [5.472, 7.375, 18.646], [4.071, 2.478, 24.573], [1.476, 2.134, 19.46], [4.075, 6.359, 23.1], [9.322, 10.495, 22.812], [9.772, 8.993, 19.005], [4.07, 4.922, 24.632], [4.579, 9.484, 17.806], [2.315, 2.518, 22.621], [0.576, 4.918, 24.636], [9.317, 7.772, 22.621], [5.824, 10.496, 22.809], [4.262, 7.496, 15.975], [2.298, 7.619, 19.555], [6.899, 8.099, 14.664], [2.295, 5.477, 20.169], [4.1, 3.678, 15.648], [3.046, 3.394, 19.68], [5.825, 9.024, 24.198], [5.818, 2.522, 22.618], [3.509, 7.55, 17.928], [7.57, 4.923, 24.636], [9.294, 2.929, 20.56], [2.168, 8.83, 16.977], [0.566, 2.476, 24.577], [9.319, 3.773, 24.211], [6.022, 8.036, 20.501], [5.824, 5.243, 22.816], [4.382, 9.261, 20.826], [7.572, 6.362, 23.106], [3.929, 6.14, 21.006], [7.577, 6.637, 20.952], [2.326, 9.021, 24.199], [0.576, 6.356, 23.104], [3.639, 3.675, 17.571], [0.51, 3.846, 20.036], [2.331, 7.768, 22.614], [7.565, 2.48, 24.579], [4.079, 7.729, 24.572], [9.324, 5.246, 22.824], [2.362, 9.139, 20.789], [4.072, 1.11, 23.099], [9.399, 7.44, 20.326], [0.507, 6.318, 20.941], [7.675, 9.165, 20.475], [0.431, 1.294, 21.072], [0.581, 7.727, 24.57], [7.953, 1.3, 20.972], [2.324, 5.24, 22.814], [9.323, 9.025, 24.204], [9.772, 1.536, 19.012], [7.802, 3.881, 19.788], [0.574, 10.168, 24.629], [6.031, 8.576, 16.566], [3.144, 0.257, 17.324], [1.952, 2.169, 17.458], [2.32, 10.492, 22.81], [0.571, 1.108, 23.103], [2.322, 3.772, 24.206], [0.366, 9.14, 21.172], [5.825, 7.771, 22.614], [2.216, 2.365, 14.218], [7.879, 1.1, 14.367], [2.638, 8.642, 14.785], [7.487, 3.178, 16.911], [5.68, 1.93, 19.895], [7.252, 6.229, 16.618], [1.088, 8.028, 13.073], [8.939, 6.388, 18.484], [5.428, 5.721, 14.38], [9.704, 0.029, 16.814], [5.981, 10.365, 15.733], [4.572, 1.758, 17.468], [0.062, 0.803, 14.325], [8.947, 7.561, 13.827], [6.09, 2.139, 15.627], [6.384, 9.972, 13.644], [4.748, 3.623, 11.852], [2.81, 5.558, 18.11]]}, "structure_after_r2SCAN": {"cell_angstrom": [10.5, 10.5, 30.0], "elements": "O O O O O O Si O O O O Si O Si O O O O O O Si Si O O O Si O O Si Si O O Si O O O Si Si O O O Si O Si O Si O O O O O Si Si Si O O Si Si O Si O Si O Si O O O Si O O O Si O O O Hf O O O Hf Hf Hf O O O Hf Hf O O O O O O O O O O O Hf O O Hf O Hf O Hf O O Hf Hf O O Hf O O Hf Hf Hf O O O O O Hf Hf Hf O O O O O O Hf O O O Hf Hf O O Hf Hf O O Ra O Dy O Ra O O O Ra Ra O O O Dy Dy Dy O O", "tags": "100011010110110101000100011010111101001101001011100110001101101100100010121122221211212212122221111112212112212121122112222121111212211211122212111111111111111111", "positions_angstrom": [[4.369, 8.61, 13.238], [0.661, 9.747, 8.34], [6.392, 0.08, 6.075], [7.056, 6.276, 7.965], [8.694, 9.498, 13.07], [6.645, 5.05, 10.134], [3.548, 4.322, 8.587], [9.694, 7.287, 15.839], [1.014, 5.761, 5.717], [1.184, 9.485, 10.837], [5.394, 6.723, 11.623], [2.032, 4.522, 6.016], [3.089, 5.529, 12.737], [6.812, 9.143, 10.076], [0.21, 8.219, 6.222], [8.681, 2.111, 9.612], [8.786, 9.761, 7.065], [3.471, 5.117, 9.986], [6.623, 9.384, 8.489], [3.448, 2.837, 9.234], [7.683, 5.137, 8.896], [4.506, 8.09, 11.735], [4.848, 4.446, 7.617], [6.923, 8.059, 6.14], [3.56, 4.6, 5.364], [0.004, 5.822, 9.625], [6.549, 3.332, 13.75], [0.083, 6.417, 8.128], [1.487, 10.402, 9.581], [8.781, 2.547, 8.089], [7.43, 7.689, 10.366], [2.189, 3.341, 11.56], [1.521, 7.986, 11.507], [3.078, 7.875, 11.031], [0.452, 0.403, 5.962], [9.251, 1.402, 12.048], [10.4, 6.648, 6.518], [6.131, 1.59, 6.642], [0.584, 4.229, 9.685], [7.825, 6.109, 12.474], [1.228, 3.154, 5.567], [1.354, 2.986, 10.286], [7.602, 1.926, 7.202], [0.953, 1.858, 6.528], [0.711, 6.798, 10.673], [5.069, 4.354, 6.011], [8.942, 5.642, 9.866], [5.423, 9.231, 10.932], [6.718, 2.044, 11.353], [2.431, 1.623, 7.137], [10.278, 2.245, 7.582], [9.186, 0.526, 13.48], [8.099, 1.359, 10.931], [3.51, 1.493, 8.33], [5.62, 2.829, 5.69], [5.017, 1.381, 7.796], [6.933, 6.342, 11.188], [5.776, 2.558, 12.603], [8.871, 6.285, 6.032], [3.453, 4.551, 11.592], [1.018, 1.486, 9.924], [7.275, 6.494, 6.373], [5.051, 1.291, 13.299], [8.629, 7.046, 17.043], [2.263, 4.556, 7.628], [8.531, 4.134, 7.957], [7.795, 10.32, 10.538], [10.399, 9.663, 6.894], [6.222, 5.468, 5.618], [3.064, 0.186, 9.139], [7.907, 8.501, 17.292], [7.186, 9.444, 6.954], [3.001, 0.008, 15.319], [4.174, 9.887, 24.577], [2.519, 0.035, 19.38], [9.538, 10.135, 20.356], [9.411, 2.24, 22.576], [7.67, 7.447, 24.532], [7.676, 9.89, 24.58], [5.922, 3.488, 24.16], [7.349, 4.562, 17.992], [7.673, 0.83, 23.055], [5.47, 4.15, 18.249], [5.57, 7.155, 18.579], [4.172, 2.194, 24.527], [1.58, 1.915, 19.443], [4.177, 6.074, 23.054], [9.424, 10.21, 22.766], [9.867, 8.772, 18.942], [4.171, 4.638, 24.585], [4.665, 9.29, 17.818], [2.417, 2.234, 22.575], [0.677, 4.634, 24.59], [9.418, 7.488, 22.574], [5.926, 10.211, 22.763], [4.315, 7.354, 15.954], [2.402, 7.391, 19.553], [6.929, 8.007, 14.611], [2.389, 5.246, 20.138], [4.184, 3.519, 15.623], [3.142, 3.203, 19.637], [5.926, 8.739, 24.152], [5.919, 2.238, 22.572], [3.584, 7.352, 17.92], [7.672, 4.639, 24.589], [9.38, 2.67, 20.511], [2.243, 8.668, 16.998], [0.667, 2.192, 24.53], [9.42, 3.489, 24.164], [6.13, 7.764, 20.468], [5.925, 4.958, 22.77], [4.486, 8.967, 20.798], [7.673, 6.078, 23.06], [4.053, 5.863, 20.954], [7.667, 6.342, 20.903], [2.427, 8.736, 24.152], [0.677, 6.072, 23.057], [3.738, 3.499, 17.542], [0.6, 3.601, 20.024], [2.433, 7.483, 22.568], [7.666, 2.196, 24.532], [4.18, 7.445, 24.525], [9.425, 4.962, 22.777], [2.464, 8.923, 20.772], [4.173, 0.825, 23.052], [9.491, 7.215, 20.298], [0.6, 6.071, 20.907], [7.822, 8.841, 20.474], [0.541, 1.03, 21.035], [0.682, 7.442, 24.524], [8.054, 1.038, 20.917], [2.425, 4.956, 22.767], [9.424, 8.741, 24.157], [9.904, 1.306, 18.98], [7.936, 3.65, 19.688], [0.675, 9.883, 24.583], [6.07, 8.433, 16.558], [3.261, 0.092, 17.318], [2.04, 1.957, 17.436], [2.422, 10.208, 22.764], [0.672, 0.824, 23.057], [2.423, 3.488, 24.16], [0.452, 8.869, 21.123], [5.926, 7.487, 22.568], [2.288, 2.188, 14.246], [7.891, 0.984, 14.346], [2.678, 8.486, 14.822], [7.591, 3.061, 16.834], [5.781, 1.855, 19.879], [7.369, 6.091, 16.526], [1.155, 7.993, 13.056], [9.015, 6.222, 18.414], [5.466, 5.604, 14.326], [9.864, -0.179, 16.763], [5.987, 10.243, 15.722], [4.673, 1.591, 17.444], [0.084, 0.619, 14.222], [8.897, 7.501, 13.824], [6.138, 2.042, 15.609], [6.366, 9.901, 13.66], [4.714, 3.579, 11.844], [2.885, 5.363, 18.065]]}, "notes_on_the_results": {"known_limit": "Where our DFT code holds a lanthanide's 4f shell in the core, it uses pslibrary's PAW files with an added f projector. That projector was set by agreement with VASP, so a repeat in VASP isn't wholly independent. "}, "run_times": ["melt and quench of 2 cells with the learned potential PET-MAD, 64 runs (162 atoms): 3,016 to 5,166 s each on 4 vCPUs (AMD EPYC, Intel Xeon).", "r²SCAN relaxation in our DFT code, 126 runs (162 atoms): 286 to 3,027 s each on 16 vCPUs (AMD EPYC, Intel Xeon).", "HSE06 single point in our DFT code, 4 runs (162 atoms): 567 to 840 s each on 16 vCPUs (AMD EPYC)."]}